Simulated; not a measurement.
{"formula": "K6GeBr8", "space_group": "R-3", "property": "orbital make-up of the electronic states", "method": {"name": "r²SCAN+rVV10, with Löwdin's projections of the states", "program": "our DFT code", "known_error": "In our tests on 61 crystals, our DFT code and VASP agreed within 0.05 eV on a centre and 1 point on a share nine times in ten, but another choice of orbitals often changes a share by 10 to 60% of itself, and typically moves a centre by 0.1 eV, or by 0.3 for an early metal's d and 0.7 for a metal's p."}, "notes": ["Our DFT code projects the states on free atoms' orbitals, made orthogonal by Löwdin's method, and our own script averages over energy, so counts and shares are approximate.", "A shell's centre is the mean energy of the middle 80% of its filled states, over all its element's atoms, and its marks are the means around their 10% and 90% points. Its count includes its share of the bonds, so a formally empty shell has one too.", "Energies are from the valence-band top, and states are counted down to −17 eV. A shell may have gaps between its marks, so its centre is a mean and needn't be a level. Weight in a distant band can pull a mark far out, and the centre too.", "The shares of the highest filled and the lowest empty state are means over any states that are degenerate with them. Those within 0.3 eV can differ, since a flatter band nearby can outweigh that state.", "The rest of the states lies in shells that aren't named, such as most elements' outer s, or in no orbital, as between the atoms. Most metals' empty p shells aren't projected on, so their neighbours' counts and shares take in part of that weight.", "These states are calculated without spin–orbit coupling, which would split Br 4p.", "The remaining notes are on the crystal's structure and ground state.", "The gap of a halide in r²SCAN+rVV10 is typically 25 to 35% too narrow, by our tests."], "values": {"filled_shells": {"K 3p": {"electrons_per_atom": 6.0, "centre_eV": -12.4, "lower_mark_eV": -12.6, "upper_mark_eV": -12.3}, "Ge 4s": {"electrons_per_atom": 2.0, "centre_eV": -5.81, "lower_mark_eV": -7.9, "upper_mark_eV": -0.1}, "Ge 4p": {"electrons_per_atom": 1.6, "centre_eV": null, "lower_mark_eV": null, "upper_mark_eV": -2.6}, "Br 4p": {"electrons_per_atom": 5.7, "centre_eV": -1.39, "lower_mark_eV": -2.6, "upper_mark_eV": -0.6}}, "shares_within_0.3_eV_of_the_valence_band_top_percent": {"Br 4p": 74, "Ge 4s": 23, "the rest": 3}, "shares_within_0.3_eV_of_the_conduction_band_bottom_percent": {"Ge 4p": 60, "Br 4p": 19, "the rest": 21}, "shares_of_the_highest_filled_state_percent": {"Br 4p": 75, "Ge 4s": 23, "the rest": 2}, "shares_of_the_lowest_empty_state_percent": {"Ge 4p": 53, "Br 4p": 16, "the rest": 31}}, "structure": {"cell": {"a": 9.532, "c": 19.017}, "sites": [["K", "18f", 0.0166, 0.4018, 0.9211], ["Ge", "3a", 0, 0, 0], ["Br", "6c", 0, 0, 0.3418], ["Br", "18f", 0.0091, 0.2478, 0.0856]], "relaxed_in": "r²SCAN+rVV10", "starting_structure": "a calculated one from the Alexandria database"}, "ground_state": {"method": "r²SCAN+rVV10", "program": "our DFT code", "energy_above_hull_meV_per_atom": 38, "magnetic_order": "none"}, "notes_on_the_results": {"notes": ["Part of Ge 4p lies far down, among the s bands, which pull its lower mark down to −12.9 eV, and can pull its centre too, which comes out at −3.70 eV, so neither is given as a value.", "The highest energy at which K 3p holds most of the states is −12.11 eV, and the next band begins 5.05 eV above that."]}, "run_times": {"this_property": ["Our DFT code, r²SCAN+rVV10 single point with density of states (15 atoms, 4×4×4 k-mesh, 8×8×8 k-mesh for the density of states): 49 s on 16 vCPUs (Intel Xeon)."]}}